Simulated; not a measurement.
{"property": "formation energy and charge levels of a defect in a 2D semiconductor or insulator", "host": "monolayer GeSe (puckered)", "formula": "GeSe", "defect": "the atoms of OH on a site of Se", "symbol": "OH_Se", "series": ["Groups on a site of Se, in monolayer GeSe, with what is put in changing", "Monolayers with OH on the site of an anion, with the host changing"], "method": "Plane-wave PAW DFT in our DFT code, on a free-standing monolayer that repeats only in its plane, with no symmetry and no vibrations. r²SCAN+rVV10 made 127 rough relaxations in a cell of 48 sites at one k-point, from different sites, remade bonds, random moves and net spins, and from the lowest neutral shapes among 120 relaxations in the learned potential PET-MAD and in another. r²SCAN+rVV10 relaxed the lowest few at each charge in the main cell of 100 sites at Γ, and HSE06, which has no dispersion here, relaxed the lowest few of those, and each charge's shape at the next. r²SCAN+rVV10 also tried HSE06's lowest. rev-vdW-DF2 relaxed only r²SCAN+rVV10's lowest, or failing that HSE06's. Each of these three functionals has its own lattice, which is held. Forces were brought under 0.025 eV/Å. The charges from −2 to +2 were tried. The screened hybrid is a single point on HSE06's structure. It is r²SCAN with a share of exact exchange that follows the sheet's calculated screening, from 8% at short range to 100% at long range. Spin–orbit coupling is only in the values that name it, which are single points with any moment along the normal. Each listed charge's lowest state in the main cell was tested by our DFT code's search for lower electronic states. A charged cell is corrected to a lone defect by our own form of the dielectric-slab correction (after Komsa and others, Phys. Rev. X 4, 031044), with r²SCAN+rVV10's static polarisabilities and the far atoms' potentials.", "lab_check_and_known_error": "This kind missed its lab check for levels, sites and ionisation energies, and passed it for the type of doping. The levels were measured by tunnelling in Mo and W dichalcogenides on substrates, while these sheets are free, and are themselves uncertain by 0.1 to 0.35 eV. With spin–orbit shifts added, HSE06's one-electron levels missed 21 measured depths by 0.30 eV on average (14% of the gap, against a mark of 10%), mostly by being shallower, and ordered 87% of clearly different pairs rightly. Its charge transition levels missed 12 by 0.29 eV (15%), the screened hybrid's by 0.27 (14%), and both ordered only 55% rightly. HSE06 had the measured type of doping in 24 of 26 cases, and the site, shape or spin in 10 of 14, some of them measured on thicker crystals, and two hosts' ionisation energies missed by 3% on average. Before doubtful measurements were set aside those were 25 of 29, 10 of 15 and, for three hosts, 6%. No formation energy was checked against a measurement. In r²SCAN+rVV10, and mostly in Mo and W dichalcogenides, a cell about twice as large moved formation energies and levels by 0.02 eV on average (under 1% of the mean energy or gap), though a shallow carrier's can move by 0.2. In that functional VASP repeated 49 formation energies to 0.02 eV on average (0.7% of their mean size), and 99 levels to under 0.01 eV (0.3% of the gap). In 59 cases from across this kind, a search with three times the starts found an HSE06 state that was over 0.1 eV lower (4% of a typical gap) at 10 of 195 charges, by up to 0.85 eV, though at none in a Mo or W dichalcogenide.", "definitions": "A defect counts as named while its guests stay near their sites and no other atom leaves its own by most of a bond. Other defects of the same atoms, such as swaps, weren't searched in full. Charge transition levels are thermodynamic, between the lowest shapes and spins found at each charge, and include the weakly screened energy of charging a sheet in vacuum. Of the band gaps, only the screened hybrid's and G₀W₀'s have that energy too, so a level just beyond another method's edge (a negative depth) can be inside a free sheet's gap. The screened hybrid's depths can be a few tenths of an eV too large, as its gap is mostly wider than G₀W₀'s and lacks spin–orbit coupling. A substrate or a dielectric would narrow the gap, and make donors and acceptors shallower. A carrier spreads over the cell if its mean weight on the outer half of the atoms is over 60% of that on all. A charge that is only such a carrier isn't counted, and a method that doesn't hold a charge has no value for its levels. A defect that is positive at mid-gap acts as a donor, and one that is negative as an acceptor, while a neutral one may still be a deep trap. There two charges are given where a level lies within 0.1 eV, and a neutral defect's spread carrier counts as given up. The screening length is 2π times the in-plane polarisability. One-electron levels are Kohn–Sham eigenvalues above that method's valence band, aligned by the far atoms with no charge correction. They're among the ten bands on either side of the last filled one, less those that spread over the cell. Without spin or spin–orbit coupling each holds two electrons. HSE06's solid reservoirs have r²SCAN+rVV10's cells, which are scaled to its own minimum unless they hold layers, chains or molecules. In a limit that is rich in one of the host's elements, the monolayer sets the other's, and no further compound is considered. A method in which the monolayer is unstable against its elements has no such limits. Heights count from the bent sheet, and nearest atoms are in Å from the defect's middle, with z along the normal. Moments are Hirshfeld's. A small v is a vacancy.", "notes": ["At the charge +2, r²SCAN+rVV10 didn't hold a further hole at the defect.", "In r²SCAN+rVV10 the level to the charge -2 lies well inside the conduction band, and isn't listed."], "host_values": {"lattice_constants_Å": {"HSE06": [3.798, 4.605], "r²SCAN+rVV10": [3.765, 4.633], "rev-vdW-DF2": [3.96, 4.285]}, "bonds_in_HSE06_Å": {"Ge–Se": [2.52, 2.57]}, "band_gap_eV": {"HSE06": 1.91, "screened hybrid": 2.65, "r²SCAN+rVV10": 1.61, "rev-vdW-DF2": 1.19, "r²SCAN+rVV10 with spin–orbit coupling": 1.57, "G₀W₀ from r²SCAN, on HSE06's structure": 2.65}, "valence_band_from_the_vacuum_eV": {"HSE06": -5.12, "screened hybrid": -5.51, "r²SCAN+rVV10": -4.99, "rev-vdW-DF2": -4.71, "r²SCAN+rVV10 with spin–orbit coupling": -4.97}, "static_screening_length_in_r²SCAN+rVV10_Å": 46.0, "carriers_trapped_by_the_perfect_sheet": {"about": "In the same cells and methods, the sheet with no defect was searched for a pair of holes or of electrons that traps itself, from joined atoms and broken bonds, and in HSE06 for a single carrier, from a few distortions. A positive depth means that they are lower trapped than in the band, and a negative one that the state is metastable. No barrier to trapping was calculated, and none of this was checked against a measurement.", "states": [{"carriers": "an electron", "structure_in_HSE06": "No bond is made or broken. The largest moment is 0.23 μB, on Ge.", "transition": "(0/-1)", "below_the_conduction_band_eV": {"HSE06": -0.34, "screened hybrid": 0.04}}, {"carriers": "two electrons", "structure_in_HSE06": "Of the host's atoms, these have drawn together: Ge–Ge from 3.94 to 2.61 Å, Ge–Se from 3.45 to 2.61 Å and Ge–Se from 3.45 to 2.74 Å. Of the host's atoms, these have drawn apart: Ge–Se from 2.57 to 3.12 Å, Ge–Se from 2.57 to 3.16 Å and Ge–Se from 2.57 to 3.47 Å. The sheet bends by 0.3 Å across the cell.", "transition": "(0/-2)", "below_the_conduction_band_eV": {"HSE06": -0.17, "screened hybrid": 0.22, "r²SCAN+rVV10": -0.33}}]}, "formation_energy_eV_per_formula_unit": {"HSE06": -0.36, "r²SCAN+rVV10": -0.17, "rev-vdW-DF2": -0.29}}, "formation_energy_when_neutral_eV": {"from O₂ gas, H₂ gas and solid Se (P3_121)": {"HSE06": -0.6, "r²SCAN+rVV10": -0.85, "rev-vdW-DF2": -0.76}, "on the two limits": "They are lower bounds, since a guest's own compounds with the host's elements may form first, which can raise them by several eV.", "Ge-rich, with O from O₂ gas and H from H₂ gas": {"HSE06": -0.96, "r²SCAN+rVV10": -1.02, "rev-vdW-DF2": -1.05}, "Se-rich, with O from O₂ gas and H from H₂ gas": {"HSE06": -0.6, "r²SCAN+rVV10": -0.85, "rev-vdW-DF2": -0.76}}, "charge_with_the_Fermi_level_at_mid_gap": {"HSE06": "+1 or -1", "screened hybrid": "-1", "r²SCAN+rVV10": "-1", "rev-vdW-DF2": "-1"}, "charges_stable_within_the_gap": {"HSE06": [1, -1], "screened hybrid": [1, 0, -1]}, "charge_transition_levels": [{"transition": "(+1/0)", "from_the_vacuum_eV": {"HSE06": -4.18, "screened hybrid": -4.35, "r²SCAN+rVV10": -4.35, "rev-vdW-DF2": -4.11, "r²SCAN+rVV10 with spin–orbit coupling": -4.35}, "above_the_valence_band_eV": {"HSE06": 0.93, "screened hybrid": 1.17, "r²SCAN+rVV10": 0.64, "rev-vdW-DF2": 0.6, "r²SCAN+rVV10 with spin–orbit coupling": 0.62}, "below_the_conduction_band_eV": {"HSE06": 0.98, "screened hybrid": 1.49, "r²SCAN+rVV10": 0.97, "rev-vdW-DF2": 0.59, "r²SCAN+rVV10 with spin–orbit coupling": 0.95}, "notes_on_the_results": {"caution": ["In HSE06 the charge 0 is never the lowest (negative U)."]}}, {"transition": "(0/-1)", "caution": "Some of these results are doubtful; see the notes after them.", "from_the_vacuum_eV": {"HSE06": -4.32, "screened hybrid": -4.34, "r²SCAN+rVV10": -4.39, "rev-vdW-DF2": -4.33, "r²SCAN+rVV10 with spin–orbit coupling": -4.39}, "above_the_valence_band_eV": {"HSE06": 0.8, "screened hybrid": 1.17, "r²SCAN+rVV10": 0.6, "rev-vdW-DF2": 0.38, "r²SCAN+rVV10 with spin–orbit coupling": 0.58}, "below_the_conduction_band_eV": {"HSE06": 1.11, "screened hybrid": 1.48, "r²SCAN+rVV10": 1.01, "rev-vdW-DF2": 0.81, "r²SCAN+rVV10 with spin–orbit coupling": 0.99}, "notes_on_the_results": {"caution": ["In HSE06 at the charge -1 the group has parted, so this level includes breaking its bond. In HSE06 the charge 0 is never the lowest (negative U)."]}}, {"transition": "(+1/-1)", "caution": "Some of these results are doubtful; see the notes after them.", "from_the_vacuum_eV": {"HSE06": -4.25, "screened hybrid": -4.34, "r²SCAN+rVV10": -4.37, "rev-vdW-DF2": -4.22, "r²SCAN+rVV10 with spin–orbit coupling": -4.37}, "above_the_valence_band_eV": {"HSE06": 0.87, "screened hybrid": 1.17, "r²SCAN+rVV10": 0.62, "rev-vdW-DF2": 0.49, "r²SCAN+rVV10 with spin–orbit coupling": 0.6}, "below_the_conduction_band_eV": {"HSE06": 1.04, "screened hybrid": 1.48, "r²SCAN+rVV10": 0.99, "rev-vdW-DF2": 0.7, "r²SCAN+rVV10 with spin–orbit coupling": 0.97}, "notes_on_the_results": {"caution": ["In HSE06 at the charge -1 the group has parted, so this level includes breaking its bond."]}}], "agreement_of_the_methods": "HSE06, r²SCAN+rVV10 and rev-vdW-DF2 agree on the sign of the formation energy from the elements, and span 0.25 eV, or 29% of the largest. HSE06, screened hybrid, r²SCAN+rVV10 and rev-vdW-DF2 agree on its charge at mid-gap, though a level lies close to there. From the vacuum, the 4 functionals' (+1/0) levels span 0.24 eV, or 13% of HSE06's gap. From the vacuum, the 4 functionals' (0/-1) levels span 0.07 eV, or 4% of HSE06's gap. From the vacuum, the 4 functionals' (+1/-1) levels span 0.15 eV, or 8% of HSE06's gap.", "states": [{"charge": 1, "method": "HSE06", "net_spin_μB": 0, "structure": "One O lies 0.66 Å inwards and 0.40 Å sideways from a site of Se, with 1 H at 0.96 Å and 2 Ge at 2.00 and 2.04 Å. From it, that site's other neighbours are 1 Ge at 3.33 Å. One H lies 0.50 Å sideways from a site of Se, with 1 O at 0.96 Å. Of the host's atoms, these have drawn together: Ge–Se from 3.45 to 2.75 Å. The sheet bends by 0.2 Å across the cell.", "Bader_charges_e": ["O -1.28", "H +0.59"], "one_electron_levels_in_the_gap_eV": {"HSE06": [], "r²SCAN+rVV10 with spin–orbit coupling": []}, "charge_correction_eV": 0.57, "nearest_atoms": ["O -0.09 0.31 0.39", "H 0.09 -0.31 1.10", "Ge 0.17 -0.40 -1.46", "Ge -1.43 1.73 0.99", "Ge -1.60 -2.78 1.19", "Ge 2.42 2.39 1.09", "Ge 2.10 -2.77 1.40", "Se -1.60 2.51 -1.38", "Se 2.12 -1.98 -1.01", "Se -1.62 -2.23 -1.28", "Se -3.46 0.16 0.98", "Se 2.18 2.55 -1.37", "Se 4.09 0.48 1.17"], "next_states_found": [{"higher_by_eV": {"HSE06": 0.17}, "net_spin_μB": 0, "structure": "One O lies 0.65 Å inwards and 0.41 Å sideways from a site of Se, with 3 Ge at 1.91 and 2.02 (×2) Å. One H lies 0.88 Å beyond the sheet's outer plane of atoms, in line with a site of Se on the sheet's far side along the normal, with 1 Ge at 1.52 Å. Around a taken site of Se, Ge–Ge has closed from 3.80 to 3.07 Å, Ge–Ge has closed from 3.94 to 3.38 Å and Ge–Ge has closed from 3.94 to 3.41 Å. The sheet bends by 0.2 Å across the cell."}]}, {"charge": 0, "method": "HSE06", "net_spin_μB": 1, "structure": "One O lies 0.71 Å inwards and 0.51 Å sideways from a site of Se, with 1 H at 0.98 Å and 2 Ge at 1.98 and 2.03 Å. From it, that site's other neighbours are 1 Ge at 3.34 Å. One H lies 0.31 Å inwards and 0.37 Å sideways from a site of Se, with 1 O at 0.98 Å. The sheet bends by 0.1 Å across the cell.", "largest_moments_μB": ["Ge 0.54", "H 0.06"], "Bader_charges_e": ["O -1.29", "H +0.55"], "one_electron_levels_in_the_gap_eV": {"HSE06": ["0.58: up, filled, 61% on Ge, 24% on Se, 12% on H", "1.76: down, empty, 63% on Ge, 27% on Se, 7% on H"], "r²SCAN+rVV10 with spin–orbit coupling": ["0.51: filled", "1.41: empty"]}, "nearest_atoms": ["O 0.42 -0.11 0.40", "H -0.42 0.11 0.84", "Ge 0.09 -0.63 -1.48", "Ge 1.60 1.41 1.04", "Ge -2.09 1.81 1.48", "Ge 1.84 -2.91 1.16", "Se 1.88 -2.45 -1.34", "Se 1.79 2.34 -1.29", "Se -2.02 2.30 -0.99", "Se 3.69 -0.09 0.99", "Se -1.89 -2.20 -1.08", "Ge -1.90 -2.90 1.35", "Se -3.90 0.01 1.27", "Ge 3.77 -0.68 -1.45"], "next_states_found": [{"higher_by_eV": {"HSE06": 0.04}, "net_spin_μB": 1, "structure": "One O lies 0.05 Å outwards and 0.90 Å sideways from a site of Se, with 1 H at 0.99 Å and 2 Ge at 2.01 Å. From it, that site's other neighbours are 1 Ge at 3.34 Å. One H lies 0.68 Å inwards and 0.26 Å sideways from a site of Se, with 1 O at 0.99 Å. The sheet bends by 0.2 Å across the cell."}, {"higher_by_eV": {"HSE06": 0.32}, "net_spin_μB": 1, "structure": "One O lies 0.15 Å outwards and 1.14 Å sideways from a site of Se, with 2 Ge at 1.81 Å. From it, that site's other neighbours are 1 Ge at 2.93 Å. One H lies 0.76 Å from the sheet's middle plane, leaning from its nearest atom, with 1 Ge at 1.65 Å. Around a taken site of Se, Ge–Ge has closed from 3.80 to 3.26 Å. The sheet bends by 0.2 Å across the cell."}]}, {"charge": -1, "method": "HSE06", "net_spin_μB": 0, "structure": "One O lies 0.09 Å outwards and 1.12 Å sideways from a site of Se, with 2 Ge at 1.81 Å. From it, that site's other neighbours are 1 Ge at 2.90 Å. One H lies 0.71 Å from the sheet's middle plane, leaning from its nearest atom, with 1 Ge at 1.66 Å. Around a taken site of Se, Ge–Ge has closed from 3.80 to 3.25 Å.", "Bader_charges_e": ["O -1.31", "H -0.40"], "one_electron_levels_in_the_gap_eV": {"HSE06": [], "r²SCAN+rVV10 with spin–orbit coupling": []}, "charge_correction_eV": 0.58, "nearest_atoms": ["O 0.00 1.32 1.26", "H 0.00 -1.32 0.67", "Ge 0.00 -0.67 -0.85", "Ge 1.63 2.13 1.35", "Ge -1.62 2.12 1.35", "Ge -1.84 -2.71 1.08", "Ge 1.84 -2.71 1.08", "Se -1.92 -2.29 -1.38", "Se 1.92 -2.28 -1.38", "Se 0.00 -4.50 1.05", "Se -1.85 2.62 -1.18", "Se 1.85 2.62 -1.18", "Se 0.00 4.92 1.18", "Se 3.61 0.12 1.09", "Se -3.60 0.12 1.08"], "next_states_found": [{"higher_by_eV": {"HSE06": 0.64}, "net_spin_μB": 0, "structure": "One Ge lies 0.09 Å outwards and 1.33 Å sideways from a site of Ge, with 1 O at 2.09 Å, 1 Se at 2.56 Å and 1 Ge at 2.69 Å. From it, that site's other neighbours are 1 Se at 3.65 Å. One O lies 0.65 Å inwards and 0.48 Å sideways from a site of Se, with 1 H at 0.97 Å and 2 Ge at 1.96 and 2.09 Å. From it, that site's other neighbours are 1 Ge at 3.39 Å. One H lies 0.34 Å inwards and 1.01 Å sideways from a site of Se, with 1 O at 0.97 Å. Those two sites are 2.57 Å apart. The sheet bends by 0.2 Å across the cell."}]}], "lowest_neutral_shapes_of_the_search": [{"method": "r²SCAN+rVV10, roughly, in the small cell", "above_the_lowest_eV": 0.0, "net_spin_μB": 1, "structure": "One O lies 0.69 Å inwards and 0.49 Å sideways from a site of Se, with 1 H at 0.99 Å and 2 Ge at 1.99 and 2.02 Å. From it, that site's other neighbours are 1 Ge at 3.29 Å. One H lies 0.29 Å inwards and 0.41 Å sideways from a site of Se, with 1 O at 0.99 Å."}, {"method": "r²SCAN+rVV10, roughly, in the small cell", "above_the_lowest_eV": 0.04, "net_spin_μB": 1, "structure": "One O lies 0.86 Å sideways from a site of Se, with 1 H at 1.00 Å and 2 Ge at 2.00 Å. From it, that site's other neighbours are 1 Ge at 3.30 Å. One H lies 0.72 Å inwards and 0.24 Å sideways from a site of Se, with 1 O at 1.00 Å."}, {"method": "r²SCAN+rVV10, roughly, in the small cell", "above_the_lowest_eV": 0.14, "net_spin_μB": 1, "structure": "One O lies 0.69 Å inwards and 0.45 Å sideways from a site of Se, with 1 H at 0.98 Å and 2 Ge at 1.97 and 2.00 Å. From it, that site's other neighbours are 1 Ge at 3.23 Å. One H lies 0.16 Å inwards and 1.24 Å sideways from a site of Se, with 1 O at 0.98 Å. Around a taken site of Se, Ge–Ge has closed from 3.77 to 2.95 Å. Of the host's atoms, these have drawn apart: Ge–Se from 2.56 to 3.02 Å."}, {"method": "r²SCAN+rVV10, roughly, in the small cell", "above_the_lowest_eV": 0.33, "net_spin_μB": 1, "structure": "One O lies 0.63 Å inwards and 0.43 Å sideways from a site of Se, with 3 Ge at 1.95, 1.99 and 2.01 Å. One H lies 0.75 Å beyond the sheet's outer plane of atoms, in line with a site of Se on the sheet's far side along the normal, with 1 Ge at 1.55 Å. Around a taken site of Se, Ge–Ge has closed from 3.77 to 3.06 Å, Ge–Ge has closed from 3.95 to 3.38 Å and Ge–Ge has closed from 3.95 to 3.43 Å. The sheet bends by 0.2 Å across the cell."}], "run_times": ["r²SCAN+rVV10 single point in our DFT code (48 atoms): 20 s on 4 vCPUs (AMD EPYC).", "r²SCAN+rVV10 rough relaxations of the search, up to eight in turn, in our DFT code, 21 runs (49 atoms): 127 to 2,846 s each on 4 vCPUs (AMD EPYC 9755).", "relaxations with a learned potential, and not DFT (49 atoms): 4 s on one shared H100.", "relaxations with the learned potential PET-MAD, and not DFT (49 atoms): 123 s on 16 vCPUs (AMD EPYC).", "r²SCAN+rVV10 single point in our DFT code, 5 runs (100 to 101 atoms): 56 to 219 s each on 16 vCPUs (AMD EPYC, AMD EPYC 9755, Intel Xeon, Intel Xeon 6975P-C).", "r²SCAN+rVV10 relaxation in our DFT code, 11 runs (101 atoms): 207 to 837 s each on 16 vCPUs (AMD EPYC 9755, Intel Xeon 6975P-C).", "HSE06 single point in our DFT code (100 atoms): 16 s on one H200.", "HSE06 relaxation in our DFT code, 9 runs (101 atoms): 16 to 41 s each on one H100.", "HSE06 search for a lower electronic state in our DFT code, 4 runs (101 atoms): 47 to 56 s each on one H100.", "r²SCAN+rVV10 search for a lower electronic state in our DFT code, 5 runs (101 atoms): 329 to 642 s each on 16 vCPUs (AMD EPYC 9755, Intel Xeon 6975P-C).", "screened hybrid single point in our DFT code (100 atoms): 41 s on one H200.", "screened hybrid single point with a search for a lower electronic state in our DFT code, 3 runs (101 atoms): 56 to 138 s each on one H100.", "rev-vdW-DF2 single point in our DFT code (100 atoms): 39 s on 16 vCPUs (AMD EPYC).", "rev-vdW-DF2 relaxation with a search for a lower electronic state in our DFT code, 3 runs (101 atoms): 244 to 491 s each on 16 vCPUs (AMD EPYC 9755, Intel Xeon 6975P-C).", "r²SCAN+rVV10 spin–orbit single point in our DFT code (100 atoms): 13 s on one H200.", "r²SCAN+rVV10 spin–orbit single point with a search for a lower electronic state in our DFT code, 3 runs (101 atoms): 16 to 44 s each on one H100."]}